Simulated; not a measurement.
{"formula": "MoCr2MnAl2", "space_group": "P4mm", "property": "surface energy and work function", "of": {"face": "(0 0 1)", "terminations": ["Cr, with Cr at 1.29 Å and Al at 2.83 Å beneath it as cut", "Al, with Mo at 1.56 Å beneath it as cut"]}, "method": {"name": "r²SCAN on a slab", "program": "dft", "known_error": "In our r²SCAN tests on four faces of Fe and Ni, work functions were 0.25 to 1.0 eV too low, and Fe's mean surface energy matched measurement; other magnets' are untested."}, "notes": ["The slab was started in the crystal's magnetic order, and no other was tried at the face.", "The surface stress is rough: in our test on one face of a metal, it went from 0.8 to 1.9 N/m with the mesh and the thickness.", "The moments are sizes, for each element's outermost atoms, however deep those lie. Each is within a sphere whose radius is about 0.4 of its atom's shortest bond, so a change in that bond at the face changes the value by that alone.", "The cut breaks 52.6 Cr–Al (2.70 to 2.89 Å) and 10.5 Mo–Cr (3.16 Å) bonds per nm², for the two new faces together.", "The slab's two sides differ, so its energy and stress are their means, and any pair of numbers is in the order of the terminations.", "The slab is bare and stoichiometric. A learned potential (PET-OMat) chose its cut and starting positions, from which r²SCAN relaxed it, with its middle held. A reconstruction may have been missed, and no other thickness was tried.", "The remaining notes are on the crystal's structure and ground state.", "r²SCAN puts the magnetic metals Cr, Fe and Co too low in energy beside many of their compounds, so one that has been made can seem unstable, most of all where that element is among its competing phases.", "r²SCAN can give a metal moments that are too large, or that the real one lacks, and can choose the wrong order.", "r²SCAN's large moments on Cr made several metals' volumes over 5% too large in our tests."], "values": {"mean_surface_energy_J_per_m2": 1.83, "work_function_eV": [3.69, 3.21], "mean_tensile_surface_stress_averaged_over_directions_N_per_m": 0.8, "outer_atoms_move_out_from_slab_middle_A": [{"Cr": 0.09}, {"Al": -0.07}], "moment_within_spheres_of_topmost_atoms_μB": [{"Cr": 3.35, "Mn": 2.72, "Mo": 0.84}, {"Cr": 2.45, "Mn": 2.77, "Mo": 0.78}], "their_moment_within_spheres_in_the_crystal_μB": [{"Cr": 2.73, "Mn": 2.67, "Mo": 0.83}, {"Cr": 2.46, "Mn": 2.67, "Mo": 0.83}]}, "structure": {"cell": {"a": 3.082, "c": 8.827}, "sites": [["Mo", "1a", 0, 0, 0], ["Cr", "1a", 0, 0, 0.3576], ["Cr", "1b", 0.5, 0.5, 0.5041], ["Mn", "1b", 0.5, 0.5, 0.8421], ["Al", "1a", 0, 0, 0.6786], ["Al", "1b", 0.5, 0.5, 0.1768]], "relaxed_in": "r²SCAN", "starting_structure": "a calculated one, made by putting other elements into a structure from the Materials Project or the Crystallography Open Database and relaxing it with the learned potential PET-OMat", "slab": {"atoms": 12, "thickness_A": 17.7, "surface_cell": {"a": 3.08, "b": 3.08, "gamma": 90.0}}}, "ground_state": {"method": "r²SCAN", "program": "dft", "energy_above_hull_meV_per_atom": 96, "magnetic_order": "ferrimagnetic"}, "notes_on_the_results": {"notes": ["Another cut of this face gives 1.89 J/m², as the mean of its two sides."]}, "run_times": {"this_property": ["The learned potential PET-OMat, first guess at the structure, which DFT may not use (6 atoms): 9 s on 4 vCPUs (AMD EPYC).", "The learned potential PET-OMat, screening and relaxations of candidate slabs, 3 runs (at most 96 atoms): from 47 s (1 face) to 2.8 min (14 faces) on 16 vCPUs (AMD EPYC), summing to 4.5 min.", "r²SCAN relaxation in a fixed cell, 6 runs (spin-polarised, cell with vacuum): from 51 s (12 atoms, 144 k-points, 4 steps) to 58 min (48 atoms, 36 k-points, 5 steps) on 16 vCPUs (AMD EPYC), summing to 1.9 h.", "r²SCAN single point, 11 runs (spin-polarised): from 38 s (12 atoms, 324 k-points, cell with vacuum) to 41 min (48 atoms, 72 k-points, cell with vacuum) on 16 vCPUs, summing to 87 min.", "Together these used 56 vCPU-hours.", "These runs were for 6 cuts of its faces together."]}}